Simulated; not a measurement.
{"material": "amorphous SiO₂/largely crystalline HfO₂ with an oxide layer of 75% Al and 25% Gd", "family": "dipole layers between amorphous silica and largely crystalline hafnia", "design": {"dopant": "Al", "codopant": "Gd", "share": 25}, "added_cations_1e14_per_cm2": {"Al": 5.44, "Gd": 1.81}, "method": "Learned potentials made this structure. NEP89 quenched the two films, and PET-MAD relaxed them, and then, with every mass set to 25 u, melted the middle of the stack at 5000 K, held it at 3200 K for 4.5 ps, cooled it to 1400 K in 9 ps and then to 100 K, and relaxed it. r²SCAN in VASP at 420 eV (PAW, Γ point, dipole correction) then relaxed it for up to 12 steps, towards 0.12 eV/Å. Atoms tagged 0 stayed where the potentials put them, and those tagged 2 moved as one body. A threshold shift is the vacuum step of a blank, which is the same stack with a layer of HfO₂, less this stack's. The learned potential is poor for open 4f shells, so it melted Y in place of Gd, and only the DFT relaxation tells the two apart. There Gd is trivalent, with its 4f electrons held in the core, so their levels are left out of the gap. Our DFT code has no PAW file of Eu, Gd or Yb with 4f in the core, so VASP calculated these cells. The undoped ones are our DFT code's.", "check_against_measurements": "This method missed its check: for six elements, differences between mean shifts were 0.32 V off, where 0.25 was allowed and predicting no change gives 0.44. That supports a large change's direction, and not its size. The other quantities are unchecked. Measured with Al alone, in other stacks: +40 mV for each 10¹⁴/cm² (Suarez-Segovia et al., IEEE Electron Device Letters), and +0.12 V for 0.56 nm of its oxide (Zheng et al., IEEE Transactions on Electron Devices, 2022). Measured with Gd alone, in other stacks: about −0.35 V from a cap of unknown dose, though +0.11 V without the gate's silicon overlayer (Caraveo-Frescas et al., Applied Physics Letters, 2012).", "limits": "There is no silicon channel, gate metal or fixed charge, and the layer was put at the interface by hand. The potentials have no explicit long-range electrostatics. PET-MAD's energies favour large dipoles more than r²SCAN's do, so it probably exaggerates differences between layers. The slab's free faces can set its gap. The melt's height is fixed by an assumed volume for each oxide, which the added thickness mostly repeats.", "note": "This is one small glass. Its step scatters from glass to glass by 0.6 to 1.2 V, depending on the layer, so only the mean of many is a prediction. A state's shares are of its weight inside VASP's PAW spheres, and another division would give other shares.", "zero_of_the_shifts": "The blank only adds HfO₂ to HfO₂, which should shift nothing, yet its vacuum step lies 0.26 ± 0.05 V from that of the stack with no layer, for an unknown cause. So the zero of these shifts is unsure by about that much, and those from the blank were mostly more negative than the measured ones. This layer's mean shift is negative from the blank and positive from the stack with no layer, so the calculation doesn't show which way it moves a threshold.", "threshold_shift_of_all_cells_V": {"mean": -0.094, "standard_error": 0.076, "cells": 127, "mean_from_the_stack_with_no_layer": 0.171}, "r2SCAN": {"vacuum_step_hafnia_less_silica_eV": -1.097, "slab_gap_eV": 4.291, "highest_filled_state_shares": {"Si": 0.0, "O": 0.92, "Hf": 0.05, "Al": 0.0, "Gd": 0.03}, "lowest_empty_state_shares": {"Si": 0.0, "O": 0.14, "Hf": 0.86, "Al": 0.0, "Gd": 0.0}, "threshold_shift_V": -1.208, "largest_force_left_eV_per_angstrom": 0.114, "dopants": {"Al": {"effective_coordination_number": 4.47, "oxygen_bond_angstrom": 1.821, "share_of_its_oxygens_on_Si": 0.18, "share_of_its_oxygens_on_Hf": 0.77}, "Gd": {"effective_coordination_number": 4.54, "oxygen_bond_angstrom": 2.258, "share_of_its_oxygens_on_Si": 0.7, "share_of_its_oxygens_on_Hf": 0.4}}, "Si_O_Si_bridges": 41, "oxygens_on_one_Si": 14, "O_O_bonds": 0}, "structure_from_the_learned_potentials": {"cell_angstrom": [10.5, 10.5, 29.0], "elements": "Si O Si Si Si O O Si O O Si O O O O O Si O Si O O O O Si O Si Si O O O O Si O O O Si Si Si O O O Si Si Si Si O Si O O O O O O Si O O Si O O O O O O O O O Si O O Si O O Hf Hf O O O O Hf O Hf O O O O O O O Hf O O O O Hf Hf O O O Hf Hf O O Hf Hf O O O Hf O O O O O O O Hf Hf O Hf O O O O O O O O Hf O Hf O Hf Hf O O Hf O Hf O Hf O Hf Hf O O O O O O Al Gd Al O O O Al O O Al Gd Al O Al O", "tags": "00010100000110000111010101100011010000111011011010101100001101001110101121222121112211121121222212212221221122112221221111221112121121122122111111111111111111111111", "positions_angstrom": [[4.517, 4.554, 6.397], [3.075, 4.313, 7.091], [4.161, 9.939, 6.415], [5.985, 8.556, 12.282], [8.043, 7.101, 6.48], [4.107, 0.466, 10.459], [4.951, 3.144, 5.741], [3.866, 0.668, 8.895], [1.1, 3.578, 8.758], [8.564, 9.489, 8.846], [5.426, 1.963, 6.758], [8.707, 0.321, 11.254], [7.812, 3.154, 12.49], [9.339, 2.092, 8.486], [1.422, 2.11, 6.65], [8.844, 5.83, 5.884], [1.598, 0.598, 7.231], [4.388, 9.047, 12.132], [2.492, 1.584, 14.11], [7.137, 8.78, 11.135], [9.036, 8.365, 6.542], [5.59, 4.371, 12.017], [6.899, 2.22, 7.324], [8.076, 7.242, 16.45], [2.257, 0.732, 8.709], [6.354, 5.687, 11.401], [8.618, 9.424, 10.5], [7.51, 6.721, 7.978], [4.508, 1.939, 8.112], [8.569, 0.456, 6.589], [1.783, 5.238, 14.332], [0.744, 8.49, 11.909], [5.689, 4.797, 7.504], [5.928, 1.813, 13.411], [2.621, 10.382, 6.195], [6.006, 6.187, 8.277], [9.541, 4.578, 6.599], [8.461, 1.982, 7.104], [5.881, 5.973, 9.882], [3.263, 1.029, 12.778], [9.952, 8.519, 10.886], [9.264, 9.726, 7.379], [6.286, 3.368, 13.135], [0.641, 4.037, 14.32], [1.624, 3.633, 7.205], [1.762, 0.277, 14.704], [9.833, 8.724, 14.816], [5.227, 0.574, 5.943], [7.963, 5.52, 11.616], [0.638, 4.596, 6.34], [10.001, 4.493, 13.203], [5.017, 7.252, 7.556], [0.07, 8.679, 13.391], [3.343, 10.308, 11.743], [9.304, 4.631, 8.233], [4.519, 5.859, 5.406], [5.155, 7.275, 5.929], [0.322, 10.137, 7.423], [5.693, 6.912, 12.32], [1.849, 9.688, 11.561], [6.736, 7.377, 5.545], [1.408, 2.723, 13.727], [4.384, 8.617, 5.508], [4.37, 9.854, 8.054], [9.117, 7.395, 17.718], [9.706, 3.681, 10.687], [8.95, 4.241, 12.012], [8.979, 3.137, 6.083], [1.657, 7.165, 11.933], [10.008, 3.449, 9.118], [3.602, 2.135, 15.154], [0.214, 3.931, 15.873], [3.745, 2.863, 22.073], [1.972, 6.541, 19.307], [8.988, 1.452, 21.588], [3.747, 1.49, 23.548], [1.997, 3.98, 21.771], [3.524, 10.46, 19.46], [0.246, 2.866, 22.069], [4.904, 7.246, 17.851], [5.346, 0.99, 19.464], [7.103, 5.43, 19.655], [5.493, 1.452, 21.587], [3.742, 6.75, 23.519], [1.569, 0.14, 17.605], [7.077, 8.539, 16.648], [7.274, 0.22, 19.729], [2.0, 9.237, 21.759], [5.252, 6.238, 19.557], [7.323, 2.683, 19.784], [7.245, 4.311, 23.592], [0.379, 5.33, 19.537], [3.742, 4.308, 23.594], [0.248, 8.12, 22.04], [5.493, 5.458, 23.157], [8.994, 3.978, 21.777], [6.66, 0.583, 15.668], [3.751, 9.546, 23.578], [8.998, 0.196, 23.165], [0.206, 9.185, 18.203], [5.493, 3.978, 21.781], [0.247, 4.311, 23.586], [7.248, 8.117, 22.044], [7.204, 3.896, 18.223], [0.244, 6.75, 23.511], [5.491, 6.705, 21.565], [3.82, 2.49, 19.996], [8.995, 6.338, 19.475], [5.502, 9.235, 21.762], [1.997, 6.71, 21.561], [5.539, 9.731, 18.38], [5.01, 2.189, 17.791], [7.242, 1.492, 23.549], [0.249, 9.548, 23.578], [0.247, 1.492, 23.539], [9.083, 1.215, 19.509], [3.749, 8.118, 22.041], [7.242, 6.751, 23.52], [8.665, 1.235, 16.178], [3.793, 7.76, 19.991], [8.851, 10.132, 17.937], [5.248, 4.66, 17.868], [8.989, 6.707, 21.562], [7.252, 9.547, 23.583], [9.656, 2.126, 17.737], [3.524, 5.152, 19.538], [0.24, 0.042, 19.744], [1.997, 5.458, 23.15], [0.307, 8.835, 16.125], [7.242, 2.864, 22.074], [0.246, 2.614, 19.92], [5.517, 2.261, 15.641], [8.995, 5.458, 23.152], [2.311, 8.258, 17.973], [0.233, 7.837, 19.784], [5.5, 0.196, 23.166], [2.001, 1.454, 21.586], [0.376, 3.908, 17.908], [8.997, 9.235, 21.76], [2.001, 0.196, 23.163], [2.363, 7.672, 14.987], [1.928, 1.283, 19.363], [2.374, 9.451, 15.982], [7.079, 5.968, 16.506], [8.978, 4.732, 18.131], [7.334, 2.742, 16.629], [6.024, 3.96, 14.61], [8.923, 7.372, 15.075], [7.394, 7.944, 19.773], [3.991, 8.853, 18.571], [7.962, 0.782, 13.19], [7.26, 9.288, 18.586], [2.211, 2.947, 18.094], [4.347, 9.466, 15.898], [6.442, 9.138, 13.725], [6.042, 9.45, 15.483], [8.88, 10.011, 14.882], [4.08, 5.861, 15.469], [5.315, 6.007, 16.632], [3.209, 6.674, 13.246], [2.352, 6.071, 15.827], [1.737, 5.641, 17.405], [3.845, 3.552, 18.549], [9.083, 2.01, 14.527]]}, "structure_after_r2SCAN": {"cell_angstrom": [10.5, 10.5, 29.0], "elements": "Si O Si Si Si O O Si O O Si O O O O O Si O Si O O O O Si O Si Si O O O O Si O O O Si Si Si O O O Si Si Si Si O Si O O O O O O Si O O Si O O O O O O O O O Si O O Si O O Hf Hf O O O O Hf O Hf O O O O O O O Hf O O O O Hf Hf O O O Hf Hf O O Hf Hf O O O Hf O O O O O O O Hf Hf O Hf O O O O O O O O Hf O Hf O Hf Hf O O Hf O Hf O Hf O Hf Hf O O O O O O Al Gd Al O O O Al O O Al Gd Al O Al O", "tags": "00010100000110000111010101100011010000111011011010101100001101001110101121222121112211121121222212212221221122112221221111221112121121122122111111111111111111111111", "positions_angstrom": [[4.517, 4.554, 6.397], [3.075, 4.313, 7.091], [4.161, 9.939, 6.415], [6.137, 8.657, 12.309], [8.043, 7.101, 6.48], [4.272, 0.512, 10.41], [4.951, 3.144, 5.741], [3.866, 0.668, 8.895], [1.1, 3.578, 8.758], [8.564, 9.489, 8.846], [5.426, 1.963, 6.758], [8.956, 0.486, 11.102], [7.936, 3.33, 12.508], [9.339, 2.092, 8.486], [1.422, 2.11, 6.65], [8.844, 5.83, 5.884], [1.598, 0.598, 7.231], [4.542, 9.115, 12.087], [2.718, 1.757, 13.975], [7.328, 9.002, 11.246], [9.036, 8.365, 6.542], [5.702, 4.504, 12.022], [6.899, 2.22, 7.324], [8.403, 7.272, 16.225], [2.257, 0.732, 8.709], [6.495, 5.775, 11.36], [8.783, 9.547, 10.463], [7.51, 6.721, 7.978], [4.508, 1.939, 8.112], [8.569, 0.456, 6.589], [1.978, 5.428, 14.141], [0.948, 8.569, 11.709], [5.689, 4.797, 7.504], [6.082, 1.946, 13.351], [2.621, 10.382, 6.195], [6.006, 6.187, 8.277], [9.541, 4.578, 6.599], [8.461, 1.982, 7.104], [5.908, 6.015, 9.878], [3.505, 1.14, 12.683], [10.116, 8.626, 10.749], [9.264, 9.726, 7.379], [6.417, 3.512, 13.132], [0.89, 4.19, 14.138], [1.624, 3.633, 7.205], [1.961, 0.453, 14.538], [10.074, 8.799, 14.595], [5.227, 0.574, 5.943], [8.106, 5.635, 11.52], [0.638, 4.596, 6.34], [10.193, 4.658, 13.091], [5.017, 7.252, 7.556], [0.34, 8.749, 13.202], [3.516, 10.388, 11.698], [9.304, 4.631, 8.233], [4.519, 5.859, 5.406], [5.155, 7.275, 5.929], [0.322, 10.137, 7.423], [5.889, 7.022, 12.255], [2.034, 9.8, 11.45], [6.736, 7.377, 5.545], [1.697, 2.919, 13.499], [4.384, 8.617, 5.508], [4.37, 9.854, 8.054], [9.501, 7.438, 17.442], [9.754, 3.689, 10.675], [9.083, 4.363, 11.979], [8.979, 3.137, 6.083], [1.839, 7.241, 11.62], [10.008, 3.449, 9.118], [3.822, 2.262, 15.04], [0.499, 3.986, 15.673], [4.146, 2.908, 21.737], [2.348, 6.602, 19.004], [9.389, 1.497, 21.251], [4.148, 1.536, 23.211], [2.399, 4.026, 21.434], [3.86, 10.475, 19.066], [0.647, 2.912, 21.732], [5.238, 7.183, 17.456], [5.666, 0.952, 19.202], [7.448, 5.543, 19.27], [5.895, 1.498, 21.251], [4.144, 6.796, 23.182], [1.84, 0.196, 17.338], [7.427, 8.569, 16.502], [7.645, 0.316, 19.435], [2.401, 9.283, 21.423], [5.577, 6.281, 19.21], [7.786, 2.8, 19.493], [7.647, 4.356, 23.255], [0.774, 5.382, 19.266], [4.143, 4.354, 23.257], [0.65, 8.166, 21.703], [5.895, 5.504, 22.82], [9.395, 4.023, 21.44], [6.894, 0.613, 15.54], [4.152, 9.592, 23.241], [9.399, 0.242, 22.828], [0.527, 9.227, 17.969], [5.894, 4.024, 21.445], [0.649, 4.356, 23.25], [7.649, 8.163, 21.707], [7.641, 3.99, 17.928], [0.646, 6.796, 23.175], [5.892, 6.751, 21.229], [4.191, 2.509, 19.704], [9.39, 6.389, 19.188], [5.904, 9.281, 21.426], [2.399, 6.756, 21.224], [5.95, 9.686, 18.203], [5.303, 2.115, 17.559], [7.644, 1.538, 23.212], [0.651, 9.594, 23.241], [0.648, 1.537, 23.202], [9.439, 1.287, 19.211], [4.151, 8.164, 21.704], [7.644, 6.796, 23.183], [8.946, 1.296, 15.955], [4.182, 7.816, 19.608], [9.21, 10.199, 17.661], [5.596, 4.591, 17.52], [9.391, 6.752, 21.225], [7.653, 9.593, 23.246], [9.964, 2.211, 17.452], [3.891, 5.175, 19.219], [0.59, 0.092, 19.473], [2.398, 5.504, 22.813], [0.581, 8.914, 15.875], [7.644, 2.91, 21.738], [0.631, 2.668, 19.592], [5.747, 2.284, 15.552], [9.396, 5.504, 22.816], [2.58, 8.282, 17.653], [0.61, 7.871, 19.501], [5.902, 0.242, 22.83], [2.402, 1.5, 21.249], [0.76, 3.957, 17.678], [9.399, 9.281, 21.424], [2.402, 0.242, 22.827], [2.71, 7.845, 14.692], [2.292, 1.3, 19.065], [2.575, 9.57, 15.742], [7.445, 5.973, 16.253], [9.39, 4.816, 17.849], [7.619, 2.784, 16.373], [6.17, 4.087, 14.615], [9.192, 7.432, 14.819], [7.882, 8.023, 19.518], [4.364, 8.867, 18.052], [8.105, 0.859, 13.027], [7.671, 9.343, 18.352], [2.573, 2.968, 17.811], [4.555, 9.544, 16.097], [6.493, 9.144, 13.789], [6.243, 9.49, 15.535], [9.095, 10.063, 14.659], [4.368, 5.986, 15.12], [5.664, 5.884, 16.236], [3.427, 6.721, 12.931], [2.681, 6.248, 15.584], [2.105, 5.685, 17.132], [4.196, 3.569, 18.27], [9.354, 2.051, 14.294]]}, "run_times": ["melt and quench of 2 cells with the learned potential PET-MAD, 64 runs (164 atoms): 2,095 to 5,584 s each on 4 vCPUs (AMD EPYC, Intel Xeon).", "r²SCAN relaxation in VASP, 128 runs (164 atoms): 663 to 18,390 s each on 16 vCPUs (AMD EPYC, Intel Xeon).", "HSE06 single point in VASP, 4 runs (164 atoms): 1,049 to 1,639 s each on 16 vCPUs (AMD EPYC, Intel Xeon)."]}